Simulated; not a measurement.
{"formula": "Y5Ir4Sn", "space_group": "P4/mmm", "property": "Mössbauer parameters", "of": {"nucleus": "193Ir"}, "method": {"name": "r²SCAN", "program": "our DFT code", "known_error": "In our tests its isomer shifts missed 7 measured ones by 0.12 mm/s on average, of a range of 2.5, but none was in an alloy."}, "notes": ["The parameters are for atoms at rest. They are calculated with harder PAW data than usual. Velocities are for the γ ray of 73 keV. The splitting has the sign of eQVzz, for the ground level's tabulated quadrupole moment Q of +751 mb (Stone, IAEA, INDC(NDS)-0833, 2021). A site's number counts its element's sites in the structure's order.", "The hyperfine field rests on the calculated magnetic order, leaves out its orbital and dipolar parts, which can be as large, and isn't given as a value. It has hardly been tested at this nucleus, and may be several times off.", "The isomer shift is against Ir metal, from the density at the nucleus by a straight line that is fitted to the measured shifts of 7 sites. So few sites make the known error itself unsure, and five of them are complex ions, which we calculated in salts of our own choice. We have compared this nucleus's splitting with measurement in only one oxide, where they agreed.", "Spin–orbit coupling is left out, which can move the gradients at and beside Ir and Sn. In our tests it moved some heavy elements' by next to nothing, and Bi's in Bi₂Se₃ by over half.", "In our repeats, our DFT code's and VASP's largest splittings of this nucleus differed by over a quarter in 8 of 34 crystals."], "caution": "Some of these results are doubtful; see the notes after them.", "values": {"sites": {"Ir1": {"isomer_shift_mm_per_s": 1.35, "contact_hyperfine_field_T": null}, "Ir2": {"isomer_shift_mm_per_s": 1.45, "contact_hyperfine_field_T": null}}, "mean_isomer_shift_mm_per_s": 1.4}, "structure": {"cell": {"a": 3.363, "c": 18.853}, "sites": [["Y", "1a", 0, 0, 0], ["Y", "2g", 0, 0, 0.1862], ["Y", "2g", 0, 0, 0.3724], ["Ir", "2h", 0.5, 0.5, 0.0934], ["Ir", "2h", 0.5, 0.5, 0.2822], ["Sn", "1d", 0.5, 0.5, 0.5]], "relaxed_in": "r²SCAN", "starting_structure": "a calculated one from the Alexandria database"}, "ground_state": {"method": "r²SCAN", "program": "our DFT code", "energy_above_hull_meV_per_atom": 33, "magnetic_order": "ferromagnetic", "kind_of_order_is_decided_in_this_method": false}, "notes_on_the_results": {"notes": ["The run for the nuclei lost most of the crystal's weak moments, so its values aren't those of the magnetic state.", "At Ir1 the calculation gives a contact hyperfine field of zero.", "At Ir2 the calculation gives a contact hyperfine field of +0.1 T, counted as positive along the crystal's net spin moment.", "By Löwdin's projections, Ir1's d orbitals hold 8.15 electrons, and dxy + dx²−y² − (dxz + dyz)/2 − dz² is −0.06, with z along the axis of Vzz; Ir2's d orbitals hold 8.13 electrons, and dxy + dx²−y² − (dxz + dyz)/2 − dz² is −0.10, with z along the axis of Vzz. These counts move charge from anions to cations, so they compare only between sites with like neighbours, and to about 0.03 electron. A positive imbalance makes Vzz more positive, but uneven p orbitals, which aren't counted, often outweigh it.", "The remaining notes are on the crystal's structure and ground state.", "The magnetic order is undecided, since the lowest states are too close to rank with confidence. DFT often gives a metal weak moments that the real one lacks, so this one's may not be real.", "Spin–orbit coupling takes the ground state's largest spin moment from 0.16 to 0.04 μB."]}, "run_times": {"this_property": ["Our DFT code, r²SCAN single point with electric field gradients, 2 runs (10 atoms, spin-polarised, 800 eV cutoff): 4.8 min (900 k-points) and 7.9 min (1,734 k-points) on 16 vCPUs (AMD EPYC).", "Our DFT code, r²SCAN single point (10 atoms, 484 k-points, spin-polarised): 33 s on 16 vCPUs (AMD EPYC).", "Together these used 3.5 vCPU-hours."]}}